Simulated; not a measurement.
{"formula": "LaCoIrSn2", "space_group": "P4/nmm", "property": "magnetic ground state among collinear orders", "method": {"name": "r²SCAN", "program": "dft", "known_error": "On metals of V to Ni other than oxides and halides in our tests, it told rightly whether a magnet has a net moment or is an antiferromagnet in 82 of 96, made strong magnets' net moments 14% too large on average, and gave moments to 13 of 22 that have no magnetic order. Its competing phases and elements may have used any of our builds. Put on one zero, their energies agreed within 0.13 meV per atom in nine of ten, but about one magnetic run in fifty ended in another state."}, "notes": ["The moments are spins alone, and a site's is that within a sphere whose radius is about 0.4 of its atom's shortest bond.", "The values with spin–orbit coupling rest on a further run, with no atom moved and the spins started along c. All the others leave it out.", "r²SCAN puts the magnetic metals Cr, Fe and Co too low in energy beside many of their compounds, so one that has been made can seem unstable, most of all where that element is among its competing phases.", "Plain r²SCAN's moments in the antiferromagnetic metals that we tested were about right where the measured ones are large, but 1 to 2 μB too high where those are about 2 μB or less. Plain r²SCAN also gives moments, small or large, to many metals that have no magnetic order."], "caution": "Some of these results are doubtful; see the notes after them.", "values": {"magnetic_order": "antiferromagnetic", "kind_of_order_is_decided_in_this_method": true, "net_moment_μB_per_formula_unit": 0.0, "site_moments_μB": {"Co": [1.28, -1.28]}, "with_spin_orbit": {"sizes_of_spin_moments_μB": {"Co": 1.26}}, "without_it_on_the_same_k_points": {"sizes_of_spin_moments_μB": {"Co": 1.26}}, "list_of_orders": [{"order": "the ground state's order (spins opposed in half of the Co–Co pairs at 4.18 Å, all at 4.44 Å and half at 8.51 Å)", "energy_meV_per_magnetic_atom": -123}, {"order": "spins opposed in half of the Co–Co pairs at 4.18 Å, half at 4.44 Å and half at 8.51 Å", "energy_meV_per_magnetic_atom": -67}, {"order": "spins opposed in all of the Co–Co pairs at 4.18 Å, none at 4.44 Å and none at 8.51 Å (0.6 μB on Co)", "energy_meV_per_magnetic_atom": -7.4}, {"order": "spins opposed in all of the Co–Co pairs at 4.18 Å, none at 4.44 Å and all at 8.51 Å (0.5 μB on Co)", "energy_meV_per_magnetic_atom": -4.5}, {"order": "parallel spins", "energy_meV_per_magnetic_atom": 0}]}, "structure": {"origin_choice": 2, "cell": {"a": 4.445, "c": 10.655}, "sites": [["La", "2c", 0.25, 0.25, 0.2515], ["Co", "2c", 0.25, 0.25, 0.629], ["Ir", "2a", 0.75, 0.25, 0], ["Sn", "2b", 0.75, 0.25, 0.5], ["Sn", "2c", 0.25, 0.25, 0.8649]], "relaxed_in": "r²SCAN", "starting_structure": "a calculated one from the Open Quantum Materials Database"}, "ground_state": {"method": "r²SCAN", "program": "dft", "energy_above_hull_meV_per_atom": 148}, "notes_on_the_results": {"notes": ["By their coarse meshes of k-points, the list's energies can be several meV off.", "Spins are opposed in half of the Co–Co pairs at 4.18 Å and in all at 4.44 Å. The spins form alternating (110) layers, 3.1 Å apart.", "This is the lowest state found from 14 collinear starts. The list's distances and energies, per Co, are from rougher runs with fewer k-points, on one structure close to the final one. With the two compared states relaxed and with the full k-points, this state lies 97 meV per Co below the state without moments. The list leaves out further states, from −0.5 up.", "In its magnetic order, a distortion strains the crystal by up to 0.4%, which is averaged out in the structure that is given."]}}